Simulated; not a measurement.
{"formula": "NaSr3Sb2H", "space_group": "Immm", "property": "relaxed structure and formation energy", "method": {"name": "r²SCAN+rVV10", "program": "dft"}, "notes": ["A learned potential took the relaxation's first steps, and DFT finished it. No distortion of lower symmetry was looked for, except any that an order of spins or orbitals brings, so the crystal may be unstable against one.", "The values with spin–orbit coupling rest on a further run, with no atom moved. All the others leave it out.", "The hull is built from a list of measured and predicted phases of these elements, in the same method. Most of those were relaxed by a learned potential and then loosely by DFT, which in a few left the potential's cell as it was.", "A label such as Sr1 counts that element's sites, in the structure's order.", "The formation energy is relative to bcc Na, fcc Sr (ferromagnetic in r²SCAN+rVV10, unlike the real metal; the moments lower that metal by about 8 meV per Sr atom), rhombohedral Sb and H₂ molecules.", "Our list of phases has no other structure of this formula, so none was compared.", "The gap in r²SCAN+rVV10 is typically 20 to 30% too narrow, by our tests."], "structure": {"cell": {"a": 4.739, "b": 4.923, "c": 17.55}, "sites": [["Na", "2a", 0, 0, 0], ["Sr", "2c", 0.5, 0.5, 0], ["Sr", "4j", 0.5, 0, 0.1741], ["Sb", "4j", 0.5, 0, 0.3649], ["H", "2b", 0, 0.5, 0.5]], "relaxed_in": "r²SCAN+rVV10", "before_relaxation": {"source": "a calculated one from the Alexandria database", "space_group": "Immm", "cell": {"a": 4.775, "b": 4.965, "c": 17.699}, "sites": [["Na", "2a", 0, 0, 0], ["Sr", "2c", 0.5, 0.5, 0], ["Sr", "4j", 0.5, 0, 0.1742], ["Sb", "4j", 0.5, 0, 0.3647], ["H", "2b", 0, 0.5, 0.5]]}}, "values": {"formation_energy_eV_per_atom": -1.067, "energy_above_hull_meV_per_atom": 0, "cohesive_energy_eV_per_atom": 3.19, "band_gap_eV": 1.21, "gap_is_direct": false, "least_direct_gap_eV": 1.3, "density_g_per_cm3": 4.3, "volume_Å3_per_atom": 29.24, "magnetic_order": "none", "formation_energy_with_spin_orbit_eV_per_atom": -1.067, "band_gap_with_spin_orbit_eV": 1.13, "least_direct_gap_with_spin_orbit_eV": 1.22, "dimensions_of_bonding": 3, "is_polar": false, "nearest_neighbours_Å": {"Na–H": 2.37, "Sr–H": 2.46, "Sr–Sb": 3.35}, "neighbours": {"Na": "2 H at 2.37 Å (180° apart), 4 Sr at 3.42 Å and 4 Sb at 3.42 Å", "Sr1": "2 H at 2.46 Å (180° apart) and 4 Sb at 3.35 Å", "Sr2": "1 H at 3.06 Å and 5 Sb (1 at 3.35 and 4 at 3.48 Å)", "Sb": "7 Sr (3 at 3.35 and 4 at 3.48 Å) and 2 Na at 3.42 Å", "H": "2 Na at 2.37 Å and 4 Sr (2 at 2.46 and 2 at 3.06 Å) [HNa₂Sr₄ octahedron, uneven bonds]"}, "shortest_distances_of_other_pairs_Å": {"Sr–Sr": 3.92}, "lowest_mixture_of_other_formulas": [{"formula": "Sr2SbH", "space_group": "P4/nmm", "share_of_atoms": 0.571, "formation_energy_eV_per_atom": -1.094, "structure_is_by_analogy": true}, {"formula": "NaSrSb", "space_group": "P-62m", "share_of_atoms": 0.429, "formation_energy_eV_per_atom": -1.029, "structure_is_by_analogy": true}], "energy_above_that_mixture_meV_per_atom": 0}, "notes_on_the_results": {"notes": ["The relaxed crystal is itself among the listed phases, one from Alexandria.", "No moments survive from a start with parallel spins.", "The band gap is indirect, from the zone-boundary point k = (0, 0, 1) to the zone-boundary point k = (0.5, 0.5, 0). The least direct gap lies at the zone-boundary point k = (0, 0, 1). Here k is in the reciprocal axes of the conventional cell."], "on_the_method": {"known_error": "On compounds with a large volume per atom in our tests, it missed measured formation enthalpies by 0.06 eV per atom and volumes by 1.7% on average. Its competing phases and elements may have used any of our builds. Put on one zero, their energies agreed within 0.13 meV per atom in nine of ten, but about one magnetic run in fifty ended in another state."}}, "run_times": {"relaxation_and_ground_state": ["The learned potential PET-MAD, first guess at the structure, which DFT may not use (7 atoms): 11 s on 4 vCPUs (AMD EPYC).", "r²SCAN+rVV10 single point, 3 runs (7 atoms): from 5 s (36 k-points) to 9 s (240 k-points) on 4 vCPUs (Intel Xeon), summing to 20 s.", "r²SCAN+rVV10 relaxation (7 atoms, 48 k-points, 4 steps): 7 s on 4 vCPUs (Intel Xeon).", "r²SCAN+rVV10 single point with band energies, 2 runs (7 atoms, 48 k-points): 7 s (bands at 29 k-points) and 8 s (bands at 79 k-points) on 4 vCPUs (AMD EPYC).", "r²SCAN+rVV10+SOC single point with band energies (7 atoms, 36 k-points, bands at 10 k-points): 6 s on 16 vCPUs (AMD EPYC).", "Together these used 5.1 vCPU-minutes."]}}